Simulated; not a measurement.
{"title": "the first reaction of F₂ near the Ge–Si back bond of (*Ge)(*Si)(*SiF)GeF, on Si₀.₅Ge₀.₅(100)-(2×1), with one F on each dimer atom, at site 5", "sort": "an etchant's first reaction at a bond", "process": "chemical etching, by neutral molecules or atoms in a vacuum, with no ions, light or solvent", "equation": "the surface + F₂(g) → F (on a further Ge50 and a further Si53) + F (on its neighbour Si55), with the surface's Ge50–Si53 parted", "notation": "A star marks an atom that is bound to the rest of the solid, a dot a dangling bond, and (g) one molecule or atom in the gas.", "surface": "Si₀.₅Ge₀.₅(100)-(2×1), with one F on each dimer atom. It was made from the H-ended face, with F in place of each H.", "molecules": ["F₂, fluorine"], "method": {"slab": "The slab was cut from the bulk crystal, with 7 atomic layers and an H-capped back. The lowest 2 layers and their H are held. For this record DFT relaxed all but the 32 held atoms of the slab's 80 (Ge₂₈Si₂₈H₁₆F₈), in a periodic cell of 11.07 by 11.07 Å at 90° (1.22 nm²) that is 27.5 Å high. The cell's sides and the held atoms' places were set beforehand, with our DFT code, another plane-wave PAW code.", "dft": "Plane-wave PAW DFT in VASP 6.6.1, with a cutoff of 500 eV, a 2×2 mesh of k-points shifted from Γ by 0.5 and 0.5 of a step, Gaussian smearing of 0.01 eV and a dipole correction. Each gas is one molecule in a box, at the same cutoff. The PAW datasets are VASP's F_GW_new, Ge_GW, Ge_d, H_GW and Si, whose projectors are applied in real space on slabs. Of an element's two, the one with the d shell as valence is for its atoms in the bonds that the search named, those that leave, those bound to N, O or F before the step, and a gas's. Structures were converged on r²SCAN+rVV10's own forces, to 0.03 eV/Å unless a doubt says otherwise, by our optimiser, in which a learned potential only chooses the next point. Each energy is then a single point from a fresh start, with its total moment held at a whole number. Where a closed shell on a slab had orbitals that polarise easily, or a narrow gap, a start with opposed moments was tried too, and a triplet if that won, if the gap was narrow or, in r²SCAN+rVV10, if one atom had filled and empty levels close together. A molecule with a small gap was tried at other total moments. Other methods began from r²SCAN+rVV10's moments, and on a slab kept an open shell's total. The lowest state is given, and that search can miss a lower one. The values in HSE06-D3(BJ), rev-vdW-DF2 and RPBE are such single points on r²SCAN+rVV10's structures, and not those methods' own minima or saddles. RPBE has no dispersion term, so can put a state that dispersion binds, as it does a large adsorbed molecule, far too high. Short launches in RPBE start each run, seed its spins, and print the charges of r²SCAN+rVV10's orbitals, which they then hold still. Their energies and forces, of which VASP can warn, aren't used. HSE06's exact exchange is on VASP's coarser grid (PRECFOCK = Fast), which by an estimate puts about 1% of such cases off by 0.02 to 0.05 eV, or over 10% of a small value.", "search": "Paths were searched with the potential PET-MAD (PET-MAD-S 1.6, learned from r²SCAN without spin), with D3(BJ) added. From 3 choices of reacting atoms it relaxed 130 poses with the bonds half made, tried to climb from 21 of them to saddles, and drove the bonds from 10 other starts, and found 15 paths, repeats included. The choices were of these sorts: end on; side on. 2 of the lowest paths were then tried in DFT. The record gives one that runs downhill from the gas if there is one, and otherwise the lowest, preferring those without side reactions. Each saddle has a negative curvature in DFT, and was followed down on both sides. A lower path, or another reaction altogether, may exist. Any barrier between the gas and the path's start wasn't searched for in DFT. Beside those counts, a second search from 40 new starts, with another learned potential, offered DFT no further path. Paths that begin after some other reaction were refused. DFT also relaxed an adsorbed form that an earlier search had met on this surface, for this step or another. That gave the adsorbed complex.", "zero_point_terms": "They are harmonic, from the vibrations of 7 atoms at and around the reacting bonds, with all the others held. DFT's are from central differences of 0.03 Å, which soften the turning of an X–H, so that a free H₂'s or HF's reads up to about 200i cm⁻¹. "}, "known_errors": ["Where 17 saddles from the same search were set against experiments, mostly for small molecules on silicon and metals, r²SCAN+rVV10's energy from the gas was off by 0.38 eV on average (70% of their mean size), and too low in 16. Against seven measured activation energies of eliminations from silanes, halodisilanes and germanes in the gas, r²SCAN+rVV10 with zero-point terms was off by 0.18 eV on average (8%), and missed our mark on the changes between like reactions (0.28 eV off, or about 100% of their mean size). On those molecules ωB97M-V (7%) and CCSD(T) (5%) met our marks. The highest step of one atom's removal didn't predict the measured activation energies of eight whole etches of Si and SiO₂, and missed our mark. Three of those, all by halogens or their atoms, had a stage for which no path to a stable product was found, and the other five were off by 0.8 eV on average (about 80%). These checks, and any counts of repeated searches, are from calculations in our DFT code, another code. The quickest 26 of 28 steps that were searched afresh in both codes had the same sort of outcome, though in one a search found only a part of the path. Their r²SCAN+rVV10 barriers and other energies differed by a mean 0.018 eV (under 2%), and by at most 0.05 eV but for two reaction energies (0.13 and 0.28 eV), whose searches probably found different products. The other 2 weren't compared.", "In a random 44 steps with a whole barrier, a harder search from another seed moved that by a mean 0.04 eV (3%), and lowered no highest saddle by over 0.05 eV, but in two it found only a barrier 0.3 or 0.5 eV (5 or 48%) higher. Of eight with a partial or stray path, it lowered one by 1.05 eV (75% of those barriers' mean). Of 11 with no barrier, it gave a saddle in one. ", "Energies are electronic ones, extrapolated to no smearing, with no zero-point, thermal or entropy terms and no spin–orbit coupling. They hold for this slab and coverage, and the slab's size wasn't varied for this case.", "Only this bond was searched, so the etchant may react more easily at another. "], "doubts": ["The alloy is one random arrangement, with each layer half Ge and every dimer Si–Ge, whereas Ge gathers at a real face.", "Some of these results are doubtful; see the notes after them."], "reacting_bonds": {"mechanism_searched": "A search for the cleavage of just this bond found no path from the whole etchant and surface. So this one asked only for one F–F bond's parting beside it, and the equation tells what followed.", "how_the_search_began": "end on", "bonds_to_break": ["F81–F82"], "pairs_that_the_search_drew_together": ["Ge54–F81"]}, "outcome": "One saddle was found on the path.", "values": [{"quantity": "barrier"}, {"quantity": "saddle's energy from the gas"}, {"quantity": "reverse barrier"}, {"quantity": "largest rise"}, {"quantity": "adsorption energy", "definition": "The energy of the adsorbed complex less that of the reactants apart. It's negative where the gas binds, before it reacts. Only places near the reacting sites were searched.", "eV": {"r²SCAN+rVV10": -0.29, "HSE06-D3(BJ)": -0.06, "rev-vdW-DF2": -0.23, "RPBE": 0.13}, "agreement": "The slab's 3 methods with dispersion agree on the sign, and span 0.23 eV, or 79% of r²SCAN+rVV10's value. RPBE, without dispersion, has the opposite sign to r²SCAN+rVV10.", "zero_point_term_to_add_eV": {"r²SCAN+rVV10": 0.02}}, {"quantity": "reaction energy", "definition": "The energy of the path's end less that of the reactants apart. It's negative where the step releases energy. The product is the minimum in which this path ends, and may not be the lowest.", "eV": {"r²SCAN+rVV10": -6.71, "HSE06-D3(BJ)": -6.37, "rev-vdW-DF2": -6.39, "RPBE": -5.76}, "agreement": "The slab's 3 methods with dispersion agree on the sign, and span 0.34 eV, or 5% of r²SCAN+rVV10's value. RPBE, without dispersion, has the same sign as r²SCAN+rVV10.", "zero_point_term_to_add_eV": {"r²SCAN+rVV10": 0.05}}], "notes": ["In the potential, 9 of the 15 paths that were found reached the product with no saddle."], "states": {"about": "All of these are r²SCAN+rVV10's, unless a key names another method. An atom's number is its place in the cell, and a bonded neighbour is any atom within about 1.3 times the sum of the covalent radii, which at a saddle can be a mere contact. Energies count from the surface before the step, with any arriving gas far away. An imaginary wavenumber is from DFT's curvature along a direction that the optimiser's model gave, so its size is roughly a lower limit. A slab's gap and edges are those of the whole thin slab at its k-points, surface states and underside included, so they aren't the material's own. Those points omit Γ, so they can overstate even the slab's gap, and serve only to compare states. Where a molecule has no bound empty level, its LUMO is a state of its box. The dipole is the whole cell's, and is positive where its positive end is on top. Bader's charges are left out where their basins were doubtful, and on a slab with covalent bonds between like atoms, where their signs can mislead. Hirshfeld's are on another scale, and are usually several times smaller. ", "in_order": [{"state": "the surface before the step", "is": "a minimum", "bonded_neighbours_Å": {"Ge54": "F78 1.75, Si43 2.40, Si55 2.47, Ge46 2.44"}, "hirshfeld_charges_e": {"Ge54": 0.19}, "gap_eV": {"r²SCAN+rVV10": 1.41, "HSE06-D3(BJ)": 1.82}, "band_edges_from_the_vacuum_eV": {"r²SCAN+rVV10": {"highest_filled": -7.05, "lowest_empty": -5.64}, "HSE06-D3(BJ)": {"highest_filled": -7.39, "lowest_empty": -5.56}}, "dipole_e_Å": -1.41}, {"state": "the arriving gas", "is": "a molecule of F₂", "lengths_Å": {"F81–F82": 1.4}, "bonded_neighbours_Å": {"F81": "F82 1.40", "F82": "F81 1.40"}, "hirshfeld_charges_e": {"F81": 0.0, "F82": 0.0}, "homo_lumo_gap_eV": {"r²SCAN+rVV10": 4.66, "HSE06-D3(BJ)": 7.13}}, {"state": "the adsorbed complex", "is": "a minimum off the path, the lowest that was found with the gas whole, which may lie at another site", "energy_eV": -0.29, "lengths_Å": {"F81–F82": 1.42, "F81–F78": 2.38, "F82–F80": 2.38}, "bonded_neighbours_Å": {"F78": "Ge54 1.76", "F80": "Ge56 1.76", "F81": "F82 1.42", "F82": "F81 1.42"}, "hirshfeld_charges_e": {"F78": -0.22, "F80": -0.22, "F81": 0.02, "F82": 0.01}, "gap_eV": {"r²SCAN+rVV10": 0.97, "HSE06-D3(BJ)": 1.82}, "dipole_e_Å": -1.4}, {"state": "the path's start", "is": "a minimum", "energy_eV": -0.23, "lengths_Å": {"F81–F82": 1.42, "Ge54–F81": 3.05}}, {"state": "the saddle", "is": "a saddle", "energy_eV": -0.16, "lengths_Å": {"F81–F82": 1.4, "Ge54–F81": 3.8}, "bonded_neighbours_Å": {"Ge54": "F78 1.75, Si43 2.40, Si55 2.48, Ge46 2.44", "F81": "F82 1.40", "F82": "F81 1.40"}, "hirshfeld_charges_e": {"Ge54": 0.19, "F81": 0.03, "F82": 0.02}, "gap_eV": {"r²SCAN+rVV10": 1.06, "HSE06-D3(BJ)": 1.82}, "dipole_e_Å": -1.35}, {"state": "the path's end", "is": "a minimum", "energy_eV": -6.71, "lengths_Å": {"F81–F82": 2.9, "Ge54–F81": 2.9}, "bonded_neighbours_Å": {"Ge54": "F78 1.75, Si43 2.39, Si55 2.49, Ge46 2.45", "F81": "Si55 1.65", "F82": "Si53 1.68, Ge50 2.14"}, "hirshfeld_charges_e": {"Ge54": 0.2, "F81": -0.2, "F82": -0.1}, "gap_eV": {"r²SCAN+rVV10": 1.21, "HSE06-D3(BJ)": 1.62}, "dipole_e_Å": -1.42, "other_bonds_since_the_reactants": "Ge50–F82, Si53–F82 and Si55–F81 formed, and Ge50–Si53 parted"}]}, "structures": {"about": "Positions in Å of the reacting groups and the atoms that hold them, with the vacuum along +z. The minima and saddles are r²SCAN+rVV10's. The slab is periodic in its plane, so two bonded atoms may be printed a cell apart.", "the path's start": "Si43 4.12 9.77 13.82; Ge46 1.30 6.95 13.98; Ge50 -2.30 7.77 15.07; Si53 -0.55 6.03 15.18; Ge54 2.29 8.89 15.08; Si55 0.50 10.61 15.11; F78 2.91 8.52 16.68; F81 0.68 8.34 17.61; F82 -0.73 8.37 17.61", "the saddle": "Si43 4.12 9.76 13.83; Ge46 1.31 6.95 13.97; Ge50 -2.27 7.76 15.08; Si53 -0.52 6.02 15.17; Ge54 2.27 8.89 15.08; Si55 0.50 10.62 15.11; F78 2.81 8.50 16.70; F81 0.69 8.93 18.53; F82 -0.21 8.41 17.59", "the path's end": "Si43 4.12 9.77 13.83; Ge46 1.37 7.01 13.95; Ge50 -2.73 8.22 14.93; Si53 -0.20 5.72 15.17; Ge54 2.33 8.92 15.16; Si55 0.36 10.39 15.56; F78 2.98 8.30 16.67; F81 -0.17 9.23 16.61; F82 -1.40 6.75 15.74"}, "notes_on_the_results": {"doubts": ["By the path's end, Ge50–Si53 parted too. The search didn't ask for that, and the energies include it.", "At the saddle none of the step's own bonds is clearly forming or breaking: each is either well beyond a bond's length or little changed by the unstable mode, in which F82 moves most. So it's either a very loose saddle or that of another motion on the way, such as a group's turning. Values that rest on it are this path's, and a better path may lie lower."]}, "run_times": ["r²SCAN+rVV10 relaxation in VASP, with the learned potential PET-MAD choosing the steps (80 atoms): 667 s on 16 vCPUs (AMD EPYC).", "r²SCAN+rVV10 single point in VASP, after a rough start in RPBE, 11 runs (80 to 82 atoms): 310 to 521 s each on 32 vCPUs (AMD EPYC, Intel Xeon).", "search for the step's paths with the learned potential PET-MAD and D3(BJ), 2 runs (82 atoms): 1,630 to 5,653 s each on 16 vCPUs (AMD EPYC).", "starts for a second search with the learned potential PET-MAD and D3(BJ), 2 runs (82 atoms): 198 to 271 s each on 8 vCPUs (AMD EPYC, Intel Xeon).", "searches for saddles and their ends with a learned potential, and not DFT, 2 runs (82 atoms): 38 to 81 s each on one shared H100.", "search for the lowest product with the learned potential PET-MAD and D3(BJ) (82 atoms): 243 s on 16 vCPUs (AMD EPYC).", "r²SCAN+rVV10 relaxation in VASP, with the learned potential PET-MAD choosing the steps, 7 runs (80 to 82 atoms): 494 to 1,647 s each on 32 vCPUs (AMD EPYC, Intel Xeon).", "r²SCAN+rVV10 relaxation of a molecule in VASP, with the learned potential PET-MAD choosing the steps (2 atoms): 123 s on 8 vCPUs (AMD EPYC).", "r²SCAN+rVV10 single point of a molecule in VASP, after a rough start in RPBE (2 atoms): 95 s on 8 vCPUs (AMD EPYC).", "rev-vdW-DF2 single point of a molecule in VASP, after a rough start in RPBE (2 atoms): 82 s on 8 vCPUs (AMD EPYC).", "RPBE single point of a molecule in VASP, after a rough start in RPBE (2 atoms): 48 s on 8 vCPUs (AMD EPYC).", "HSE06-D3(BJ) single point of a molecule in VASP, after a rough start in RPBE (2 atoms): 30 s on 8 vCPUs (AMD EPYC).", "rev-vdW-DF2 single point in VASP, after a rough start in RPBE, 6 runs (80 to 82 atoms): 271 to 339 s each on 16 vCPUs (AMD EPYC, Intel Xeon).", "RPBE single point in VASP, after a rough start in RPBE, 6 runs (80 to 82 atoms): 199 to 606 s each on 16 vCPUs (AMD EPYC, Intel Xeon).", "HSE06-D3(BJ) single point in VASP, after a rough start in RPBE, 6 runs (80 to 82 atoms): 1,542 to 4,640 s each on 32 vCPUs (AMD EPYC, Intel Xeon).", "r²SCAN+rVV10 force constants by finite differences in VASP, 6 runs (80 to 82 atoms): 3,474 to 5,752 s each on 32 vCPUs (AMD EPYC, Intel Xeon).", "r²SCAN+rVV10 force constants by finite differences in VASP (2 atoms): 323 s on 8 vCPUs (AMD EPYC).", "r²SCAN+rVV10 search for saddles and their ends in VASP, with the learned potential PET-MAD choosing the steps (82 atoms): 38,082 s on 32 vCPUs (Intel Xeon).", "search for open lines to the bond with the learned potential PET-MAD and D3(BJ) (82 atoms): 554 s on 16 vCPUs (Intel Xeon).", "search for an intact product with the learned potential PET-MAD and D3(BJ) (82 atoms): 208 s on 16 vCPUs (Intel Xeon)."]}